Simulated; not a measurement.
{"formula": "NbNi3Au2", "space_group": "Cmmm", "property": "orbital make-up of the electronic states", "method": {"name": "r²SCAN, with Löwdin's projections of the states", "program": "our DFT code", "known_error": "In our tests on 61 crystals, our DFT code and VASP agreed within 0.05 eV on a centre and 1 point on a share nine times in ten, but another choice of orbitals often changes a share by 10 to 60% of itself, and typically moves a centre by 0.1 eV, or by 0.3 for an early metal's d and 0.7 for a metal's p."}, "notes": ["Our DFT code projects the states on free atoms' orbitals, made orthogonal by Löwdin's method, and our own script averages over energy, so counts and shares are approximate.", "A shell's centre is the mean energy of the middle 80% of its filled states, over all its element's atoms, and its marks are the means around their 10% and 90% points. Its count includes its share of the bonds, so a formally empty shell has one too.", "Energies are from the Fermi level, and states are counted down to −12 eV, or −17 for Nb 4d. A shell may have gaps between its marks, so its centre is a mean and needn't be a level. Weight in a distant band can pull a mark far out, and the centre too.", "Densities of states are of both spins, and are converged to about 5%, except beside narrow peaks and in dips. Those at the Fermi level are averaged over about 0.1 eV, so beside a steep edge they take in its tail.", "The rest of the states lies in shells that aren't named, such as most elements' outer s, or in no orbital, as between the atoms. Most metals' empty p shells aren't projected on, so their neighbours' counts and shares take in part of that weight.", "These states are calculated without spin–orbit coupling, which would split Au 5d."], "values": {"filled_shells": {"Nb 4d": {"electrons_per_atom": 4.4, "centre_eV": -3.4, "lower_mark_eV": -6.3, "upper_mark_eV": -0.8}, "Ni 3d": {"electrons_per_atom": 8.9, "centre_eV": -1.93, "lower_mark_eV": -3.8, "upper_mark_eV": -0.9}, "Au 5d": {"electrons_per_atom": 9.6, "centre_eV": -5.27, "lower_mark_eV": -6.6, "upper_mark_eV": -2.7}}, "states_at_the_fermi_level_per_eV_per_atom": 0.57, "mean_states_per_eV_per_atom_in_ranges_from_the_fermi_level": {"−1.5 to 0 eV": 1.21, "−0.3 to 0 eV": 0.38, "0 to 0.3 eV": 0.47, "0 to 1.5 eV": 0.74}, "shares_at_the_fermi_level_percent": {"Ni 3d": 50, "Nb 4d": 24, "Au 5d": 3, "the rest": 23}, "states_at_the_fermi_level_per_eV_per_atom_of_its_element": {"Nb 4d": 0.82, "Ni 3d": 0.56, "Au 5d": 0.059}}, "structure": {"cell": {"a": 3.931, "b": 11.95, "c": 3.547}, "sites": [["Nb", "2a", 0, 0, 0], ["Ni", "2c", 0.5, 0, 0.5], ["Ni", "4j", 0, 0.1547, 0.5], ["Au", "4i", 0, 0.3349, 0]], "relaxed_in": "r²SCAN", "starting_structure": "a calculated one from the Alexandria database"}, "ground_state": {"method": "r²SCAN", "program": "our DFT code", "energy_above_hull_meV_per_atom": 94, "magnetic_order": "none"}, "notes_on_the_results": {"notes": ["Within 1.5 eV of the Fermi level the density of states, per eV and atom and averaged over about 0.1 eV, is highest (2.90) at the lower end of that range. Within 1.5 eV of the Fermi level it is lowest (0.29) at −0.25 eV."]}, "run_times": {"this_property": ["Our DFT code, r²SCAN single point with density of states (6 atoms, 10×10×10 k-mesh, 6,156-point k-mesh for the density of states): 29 s on 16 vCPUs (Intel Xeon)."]}}